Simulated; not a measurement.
{"formula": "TlGdSe2", "space_group": "R-3m", "property": "band gap", "method": {"name": "HSE06, without phonons or spin–orbit coupling, but for the values that name the coupling", "program": "dft", "known_error": "In our tests on 150 semiconductors to which it gave 1 to 4 eV, HSE06 missed the measured gap by 0.3 eV on average, and was up to about 1 eV too narrow in ionic ones."}, "notes": ["Whether the gap is direct is judged in the zone of the magnetic cell, which is twice as large as the crystal's primitive cell and folds its bands.", "That is with the moments along c, and is only an estimate, since a magnet's band edges may be other states in the two methods.", "The remaining notes are on the crystal's structure and ground state.", "r²SCAN+rVV10 can choose the wrong magnetic order, or give one to a crystal that really has none."], "caution": "The crystal's structure or ground state is in some doubt; see the notes after the results.", "structure": {"cell": {"a": 4.182, "c": 23.038}, "sites": [["Tl", "3a", 0, 0, 0], ["Gd", "3b", 0, 0, 0.5], ["Se", "6c", 0, 0, 0.236]], "relaxed_in": "r²SCAN+rVV10", "starting_structure": "a calculated one from the Materials Project"}, "values": {"band_gap_eV": 1.77, "gap_type": "direct", "least_direct_gap_eV": 1.77, "band_gap_with_spin_orbit_eV": 1.7}, "ground_state": {"method": "r²SCAN+rVV10", "program": "dft", "energy_above_hull_meV_per_atom": 0, "band_gap_eV": 1.46, "band_gap_with_spin_orbit_eV": 1.4, "magnetic_order": "antiferromagnetic"}, "notes_on_the_results": {"notes": ["The gap with spin–orbit coupling is HSE06's, less the 0.07 eV that the coupling takes from the gap in r²SCAN+rVV10 on this structure.", "The remaining notes are on the crystal's structure and ground state.", "In rougher runs, whose k-points may differ, another magnetic order has nearly the lowest one's energy, and a gap in r²SCAN+rVV10 that is about 0.5 eV wider."]}, "run_times": {"this_property": ["HSE06 single point with band energies (8 atoms, 36 k-points, bands at 5 k-points, spin-polarised): 34 s on 16 vCPUs (AMD EPYC).", "PBEsol+U single point (8 atoms, 12 k-points, spin-polarised): 5 s on 4 vCPUs (AMD EPYC).", "HSE06 single point (8 atoms, 36 k-points, spin-polarised): 1.7 min on 16 vCPUs (AMD EPYC).", "Together these used 36 vCPU-minutes."]}}